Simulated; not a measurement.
{"title": "SiH₂Cl* → SiH₂* + Cl*, at the two atoms of one dimer (Ge–SiH₂Cl and Sn–Cl) on Ge(001)-2×1", "sort": "decomposition of an adsorbed fragment", "process": "epitaxy on Ge from the vapour, or its doping, pretreatment or contamination", "equation": "SiH₂Cl* → SiH₂* + Cl*", "surface": "Ge(001)-2×1: rows of dimers, eight to a cell. It is clean but for the reacting site. The site is the two atoms of one dimer (Ge and Sn), of which the first bears SiH₂Cl and the second Cl. In the equation, * marks a group on the surface.", "series": [{"series": "decomposition of an adsorbed fragment, as the site's atoms change (reaction: SiH₂Cl* → SiH₂* + Cl*; crystal: Ge; face: (001)-2×1; cover of the other sites: none; site: the two atoms of one dimer; other atom's group: Cl)", "what_changes": "the site's atoms", "here": "at the two atoms of one dimer (Ge–SiH₂Cl and Sn–Cl)"}, {"series": "decomposition of an adsorbed fragment, as the reaction changes (crystal: Ge; face: (001)-2×1; cover of the other sites: none; other atom's group: Cl; at the two atoms of one dimer (Ge–SiH₂Cl and Sn–Cl))", "what_changes": "the reaction", "here": "SiH₂Cl* → SiH₂* + Cl*"}], "method": {"slab": "The slab has 7 atomic layers, and was built at the bulk's r²SCAN+rVV10 lattice constants. Its lowest two layers are held, as is the underside's ending of H. The top's reconstruction and cover were chosen, and weren't tested against others. For this record DFT relaxed all but the 64 held atoms of the slab's 149 (SnGe₁₁₁SiH₃₄Cl₂), in a periodic cell of 16.00 by 16.00 Å at 90° (2.56 nm²) that is 25 Å high.", "dft": "Plane-wave PAW DFT in our DFT code, with a cutoff of 510 eV (around which the plane waves fade out), the single k-point (0.25, 0.25), Gaussian smearing of 0.02 eV and a dipole correction. Structures were converged on r²SCAN+rVV10's own forces, to 0.03 eV/Å unless a doubt says otherwise, by our optimiser, in which a learned potential only chooses the next point. Each energy is then a single point with a search for lower electronic states, magnetic ones included. The values in HSE06-D3(BJ), rev-vdW-DF2 and RPBE are such single points on r²SCAN+rVV10's structures, and not those methods' own minima or saddles. RPBE has no dispersion term, so can put a state that dispersion binds, as it does a large adsorbed molecule, far too high.", "search": "Paths were searched with the potential PET-MAD (PET-MAD-S 1.6, learned from r²SCAN without spin), with D3(BJ) added. From 7 choices of reacting atoms it relaxed 97 poses with the bonds half made, tried to climb from 5 of them to saddles, and drove the bonds from 10 other starts, and found 10 paths, repeats included. The choices were of these sorts: the group's Cl moves to a surface Ge atom that is two bonds from its site, and its Si atom bonds to a surface Sn atom that is bonded to its site; the group's Cl moves to a surface Ge atom that is two bonds from its site, and its Si atom bonds to a surface Ge atom that is two bonds from its site; the group's Cl moves to a surface Ge atom that is three or more bonds from its site, and its Si atom bonds to a surface Sn atom that is bonded to its site; the group's Cl moves to a surface Ge atom that is three or more bonds from its site, and its Si atom bonds to a surface Ge atom that is two bonds from its site. 3 of the lowest paths were then tried in DFT. The record gives one that runs downhill from the gas if there is one, and otherwise the lowest, preferring those without side reactions. Each saddle has a negative curvature in DFT, and was followed down on both sides. A lower path, or another reaction altogether, may exist.", "zero_point_terms": "They are harmonic, from the vibrations of 13 atoms at and around the reacting bonds, with all the others held. Each is for r²SCAN+rVV10's own states, and needn't suit a method whose value is between others.", "warnings": "The optimiser's points go through the program's interface for dynamics, which can warn of a trajectory's energy whenever the search jumps to an unrelated structure. A real change of electronic state at a given structure shows against its single point, and is then listed as a doubt."}, "known_errors": ["This sort of step missed our check against measurements. Against a barrier that we estimated from the measured lifetime of SiH₃ on Si(001) and an assumed prefactor, with zero-point terms added and the lowest of our mechanisms, r²SCAN+rVV10 was 0.34 eV too low (36% of its size). On the same structures the error was 0.34 eV (37%) in HSE06-D3(BJ), 0.53 eV (56%) in rev-vdW-DF2, 0.40 eV (43%) in RPBE.", "In 94 random steps of this kind, a second search with two to four times the tries found a path more than 0.1 eV lower, or one with no barrier, in 6, where barriers averaged 1.0 eV. Six slower ones hadn't ended, and neither search can find a mechanism that wasn't among its routes.", "On our structures, mostly of non-metals, VASP's single points repeated 133 of r²SCAN+rVV10's barriers to 0.008 eV on average (1% of their mean size), and 159 reaction energies to 0.012 eV (1%). A finer k-mesh moved such values by under 0.01 eV on average (under 1%), and by 0.17 eV at most.", "Energies are electronic ones, extrapolated to no smearing, with no zero-point, thermal or entropy terms and no spin–orbit coupling. They hold for this slab and coverage, and the slab's size wasn't varied for this case."], "doubts": ["Some of these results are doubtful; see the notes after them."], "reacting_bonds": {"site_and_mechanism": "the group's Cl moves to a surface Ge atom that is three or more bonds from its site, and its Si atom bonds to a surface Ge atom that is two bonds from its site", "bonds_to_form": ["Cl147–Ge10", "Si146–Ge7"], "bonds_to_break": ["Si146–Cl147"]}, "outcome": "One saddle was found on the path.", "values": [{"quantity": "barrier", "definition": "The energy of the saddle less that of the surface before the step. The path itself starts 0.60 eV above the latter, and no barrier between those two was calculated.", "eV": {"r²SCAN+rVV10": 1.31, "HSE06-D3(BJ)": 1.49, "rev-vdW-DF2": 1.11, "RPBE": 1.37}, "agreement": "The slab's 3 methods with dispersion span 0.38 eV, or 29% of r²SCAN+rVV10's value.", "zero_point_term_to_add_eV": {"r²SCAN+rVV10": -0.03}}, {"quantity": "reverse barrier", "definition": "The energy of the saddle less that of the path's end.", "eV": {"r²SCAN+rVV10": 0.75, "HSE06-D3(BJ)": 0.77, "rev-vdW-DF2": 0.3, "RPBE": 0.52}, "agreement": "The slab's 3 methods with dispersion span 0.47 eV, or 63% of r²SCAN+rVV10's value.", "zero_point_term_to_add_eV": {"r²SCAN+rVV10": -0.02}}, {"quantity": "reaction energy", "definition": "The energy of the path's end less that of the surface before the step. It's negative where the step releases energy. The product is the minimum in which this path ends, relaxed again from a start with unpaired spins, and may not be the lowest.", "eV": {"r²SCAN+rVV10": 0.56, "HSE06-D3(BJ)": 0.72, "rev-vdW-DF2": 0.81, "RPBE": 0.85}, "agreement": "The slab's 3 methods with dispersion agree on the sign, and span 0.25 eV, or 45% of r²SCAN+rVV10's value. RPBE, without dispersion, has the same sign as r²SCAN+rVV10.", "zero_point_term_to_add_eV": {"r²SCAN+rVV10": -0.02}}, {"quantity": "reaction energy to the lowest product found", "definition": "The same equation's energy, to the lowest product of a separate search over sites and conformers, which was built by rule and relaxed by DFT. No path to that product was calculated. This case's series take this value. Its route or site, before it relaxed: the group's Si atom bridges to a Ge atom of the next dimer along the row, and what it loses takes that dimer's other atom. In it Ge15 is bonded to Ge27, Si146, Ge16 and Ge31; Ge16 is bonded to Cl147, Ge28, Ge32 and Ge15; Si146 is bonded to H149, H148, Ge11 and Ge15; Cl147 is bonded to Ge16.", "eV": {"r²SCAN+rVV10": 0.09, "HSE06-D3(BJ)": 0.15, "rev-vdW-DF2": 0.2, "RPBE": 0.19}, "agreement": "The slab's 3 methods with dispersion agree on the sign, and span 0.11 eV. RPBE, without dispersion, has the same sign as r²SCAN+rVV10."}], "rate_constants": {"about": "log₁₀ of rates in s⁻¹ over one saddle at one site, by harmonic transition-state theory. Each takes its method's energies, and r²SCAN+rVV10's quantum vibrations of the atoms that the zero-point terms cover, with those under 50 cm⁻¹ raised to that. The spread is that of the methods with dispersion. It isn't the whole error, since tunnelling, other paths, anharmonic motion and the other atoms' entropy are left out. None is given where a barrier is too low for the theory, or from a molecule that the method binds by under 3kT. They haven't been checked against measurements, and aren't rates of growth or etching.", "tables": [{"of": "From the surface before the step over the saddle.", "rates": [{"celsius": 300, "log10_per_second": {"r²SCAN+rVV10": 1.0, "HSE06-D3(BJ)": -0.6, "rev-vdW-DF2": 2.7, "RPBE": 0.5}, "spread_in_decades": 3.3}, {"celsius": 400, "log10_per_second": {"r²SCAN+rVV10": 2.7, "HSE06-D3(BJ)": 1.3, "rev-vdW-DF2": 4.2, "RPBE": 2.2}, "spread_in_decades": 2.9}, {"celsius": 500, "log10_per_second": {"r²SCAN+rVV10": 3.9, "HSE06-D3(BJ)": 2.7, "rev-vdW-DF2": 5.2, "RPBE": 3.5}, "spread_in_decades": 2.5}]}, {"of": "Backwards from the path's end over the saddle.", "rates": [{"celsius": 300, "log10_per_second": {"r²SCAN+rVV10": 6.2, "HSE06-D3(BJ)": 6.1, "rev-vdW-DF2": 10.2, "RPBE": 8.3}, "spread_in_decades": 4.1}, {"celsius": 400, "log10_per_second": {"r²SCAN+rVV10": 7.2, "HSE06-D3(BJ)": 7.1, "rev-vdW-DF2": 10.6, "RPBE": 8.9}, "spread_in_decades": 3.5}, {"celsius": 500, "log10_per_second": {"r²SCAN+rVV10": 8.0, "HSE06-D3(BJ)": 7.8, "rev-vdW-DF2": 10.9, "RPBE": 9.5}, "spread_in_decades": 3.1}]}]}, "notes": ["The search met a form of the surface 0.09 eV below the one that it began from, and energies count from the lower. A state that doesn't share that form may be too high by about as much."], "states": {"about": "All of these are r²SCAN+rVV10's, unless a key names another method. An atom's number is its place in the cell, and a bonded neighbour is any atom within about 1.3 times the sum of the covalent radii, which at a saddle can be a mere contact. Energies count from the surface before the step, with any arriving gas far away. An imaginary wavenumber is from DFT's curvature along a direction that the optimiser's model gave, so its size is a lower limit. Stiff vibrations are the harmonic ones above 1300 cm⁻¹, of the atoms around the reacting bonds alone. Bader's charges are left out where their basins were doubtful, and on a slab with covalent bonds between like atoms, where their signs can mislead. Löwdin's are on another scale, and are too positive by the electrons that their orbitals miss, as their mean shows. Atoms' moments are Hirshfeld's. A slab's gap and edges are those of the whole thin slab at its k-points, surface states and underside included, so they aren't the material's own. Those points omit Γ, so they can overstate even the slab's gap, and serve only to compare states. The dipole is the whole cell's, and is positive where its positive end is on top.", "in_order": [{"state": "the surface before the step", "is": "a minimum", "energy_eV": 0.0, "lengths_Å": {"Cl147–Ge10": 3.45, "Si146–Ge7": 4.52, "Si146–Cl147": 2.08}, "stiff_vibrations_per_cm": [2221, 2238], "bonded_neighbours_Å": {"Ge7": "Ge8 2.52, Ge19 2.53, Ge23 2.53", "Ge10": "Ge22 2.44, Ge26 2.44, Ge9 2.55", "Si146": "H149 1.48, H148 1.48, Cl147 2.08, Ge11 2.37", "Cl147": "Si146 2.08"}, "loewdin_charges_e": {"Ge7": -0.09, "Ge10": 0.21, "Si146": 0.66, "Cl147": -0.25, "mean of all atoms": 0.03}, "gap_eV": {"r²SCAN+rVV10": 0.78, "HSE06-D3(BJ)": 1.14}, "band_edges_from_the_vacuum_eV": {"r²SCAN+rVV10": {"highest_filled": -5.29, "lowest_empty": -4.51}, "HSE06-D3(BJ)": {"highest_filled": -5.4, "lowest_empty": -4.27}}, "dipole_e_Å": -0.33}, {"state": "the path's start", "is": "a minimum", "energy_eV": 0.6, "lengths_Å": {"Cl147–Ge10": 3.47, "Si146–Ge7": 4.53, "Si146–Cl147": 2.08}, "other_bonds_since_the_reactants": "Ge4–Ge35 formed"}, {"state": "the saddle", "is": "a saddle", "energy_eV": 1.31, "lengths_Å": {"Cl147–Ge10": 2.41, "Si146–Ge7": 2.91, "Si146–Cl147": 2.57}, "angles_deg": {"Si146–Cl147–Ge10": 115, "Cl147–Si146–Ge7": 161}, "imaginary_wavenumber_per_cm": 192, "stiff_vibrations_per_cm": [2197, 2240], "bonded_neighbours_Å": {"Ge7": "Ge23 2.49, Ge19 2.50, Ge8 2.66, Si146 2.91", "Ge10": "Cl147 2.41, Ge26 2.45, Ge22 2.46, Ge9 2.67", "Si146": "H148 1.48, H149 1.48, Ge11 2.41, Ge7 2.91, Cl147 2.57", "Cl147": "Ge10 2.41, Si146 2.57"}, "loewdin_charges_e": {"Ge7": -0.09, "Ge10": 0.23, "Si146": 0.52, "Cl147": -0.24, "mean of all atoms": 0.03}, "gap_eV": {"r²SCAN+rVV10": 0.54, "HSE06-D3(BJ)": 0.81}, "dipole_e_Å": -0.43, "other_bonds_since_the_reactants": "Ge4–Ge35 formed"}, {"state": "the path's end", "is": "a minimum", "energy_eV": 0.56, "lengths_Å": {"Cl147–Ge10": 2.2, "Si146–Ge7": 2.45, "Si146–Cl147": 4.32}, "stiff_vibrations_per_cm": [2171, 2198], "bonded_neighbours_Å": {"Ge7": "Ge23 2.45, Ge19 2.52, Ge8 2.53, Si146 2.45", "Ge10": "Cl147 2.20, Ge26 2.46, Ge22 2.47, Ge9 2.54", "Si146": "H149 1.49, H148 1.49, Ge11 2.45, Ge7 2.45", "Cl147": "Ge10 2.20"}, "loewdin_charges_e": {"Ge7": -0.02, "Ge10": 0.3, "Si146": 0.41, "Cl147": -0.27, "mean of all atoms": 0.03}, "moments_muB": {"cell": 0.0, "Ge8": 0.52, "Ge9": -0.51}, "gap_eV": {"r²SCAN+rVV10": 0.57, "HSE06-D3(BJ)": 0.87}, "dipole_e_Å": -0.48}]}, "structures": {"about": "Positions in Å of the reacting groups and the atoms that hold them, with the vacuum along +z. The slab is periodic in its plane, so two bonded atoms may be printed a cell apart. The minima and saddles are r²SCAN+rVV10's.", "the path's start": "Ge7 8.67 4.12 15.72; Ge8 11.38 4.07 15.82; Ge9 0.63 8.02 15.76; Ge10 3.03 8.01 14.92; Ge11 8.61 8.01 15.34; Ge19 7.99 2.34 14.17; Ge22 3.93 5.88 14.12; Ge23 8.09 5.95 14.11; Ge26 3.91 10.14 14.12; Si146 7.63 8.16 17.49; Cl147 5.55 8.27 17.30; H148 7.92 6.98 18.33; H149 8.04 9.41 18.18", "the saddle": "Ge7 8.69 4.40 15.64; Ge8 11.34 4.13 15.81; Ge9 0.78 8.00 15.88; Ge10 3.35 8.00 15.19; Ge11 8.47 7.86 15.31; Ge19 7.93 2.45 14.29; Ge22 3.96 5.89 14.07; Ge23 8.18 5.97 13.78; Ge26 3.90 10.12 14.09; Si146 6.99 6.53 16.67; Cl147 4.95 8.06 16.99; H148 6.00 5.70 15.95; H149 7.02 6.35 18.14", "the path's end": "Ge7 8.79 4.26 15.38; Ge8 11.30 3.98 15.38; Ge9 0.83 7.99 15.36; Ge10 3.36 8.00 15.22; Ge11 8.62 7.72 15.43; Ge19 8.04 2.14 14.25; Ge22 3.95 5.87 14.13; Ge23 8.19 6.00 13.75; Ge26 3.89 10.14 14.12; Si146 7.85 5.93 16.92; Cl147 4.10 8.04 17.29; H148 6.37 5.83 16.80; H149 8.24 5.95 18.35"}, "notes_on_the_results": {"doubts": ["A further relaxation, which began with an unpaired electron on each lone dangling bond, lowered the path's end by 0.15 eV in r²SCAN+rVV10, and the values use that form. The way to it wasn't calculated, and any other state with two such bonds may be too high by about as much.", "The path's start lies 0.60 eV above the surface before the step. No path up to it was converged, so a higher saddle may lie there.", "By the path's start, Ge4–Ge35 formed too. The equation doesn't show that, and the energies include it."]}, "run_times": ["relaxations with the learned potential PET-MAD and D3(BJ) (149 atoms): 53 s on 8 vCPUs (AMD EPYC).", "r²SCAN+rVV10 relaxation in our DFT code, with the learned potential PET-MAD choosing the steps, 15 runs (149 to 151 atoms): 151 to 1,320 s each on 16 vCPUs (AMD EPYC, Intel Xeon).", "r²SCAN+rVV10 single point in our DFT code, with a search for lower electronic states, 16 runs (149 atoms): 278 to 1,389 s each on 16 vCPUs (AMD EPYC, Intel Xeon).", "search for the step's paths with the learned potential PET-MAD and D3(BJ) (149 atoms): 4,128 s on 16 vCPUs (AMD EPYC).", "r²SCAN+rVV10 search for saddles and their ends in our DFT code, with the learned potential PET-MAD choosing the steps (149 atoms): 9,783 s on 16 vCPUs (Intel Xeon).", "rev-vdW-DF2 single point in our DFT code, with a search for lower electronic states, 2 runs (149 atoms): 553 to 617 s each on 16 vCPUs (Intel Xeon).", "RPBE single point in our DFT code, with a search for lower electronic states, 2 runs (149 atoms): 141 to 175 s each on 16 vCPUs (AMD EPYC).", "HSE06-D3(BJ) single point in our DFT code, with a search for lower electronic states, 2 runs (149 atoms): 41 to 45 s each on one H100.", "rev-vdW-DF2 single points on 2 structures in our DFT code, with a search for lower electronic states (149 atoms): 769 s on 16 vCPUs (AMD EPYC).", "RPBE single points on 2 structures in our DFT code, with a search for lower electronic states (149 atoms): 556 s on 16 vCPUs (AMD EPYC).", "HSE06-D3(BJ) single points on 2 structures in our DFT code, with a search for lower electronic states (149 atoms): 3,030 s on 32 vCPUs (Intel Xeon).", "r²SCAN+rVV10 force constants by finite differences in our DFT code, 3 runs (149 atoms): 2,820 to 8,587 s each on 16 vCPUs (AMD EPYC, Intel Xeon).", "search for the lowest product with the learned potential PET-MAD and D3(BJ) (149 atoms): 693 s on 16 vCPUs (AMD EPYC)."]}